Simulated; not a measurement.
{"formula": "Sc2Fe3Ge", "space_group": "P6_3/mmc", "property": "relaxed structure and formation energy", "method": {"name": "r²SCAN", "program": "dft", "known_error": "On magnetic metals in our tests, it missed measured formation enthalpies by 0.08 eV per atom and volumes by 2% on average. Its competing phases and elements may have used any of our builds. Put on one zero, their energies agreed within 0.13 meV per atom in nine of ten, but about one magnetic run in fifty ended in another state."}, "notes": ["A learned potential took the relaxation's first steps, and DFT finished it. No distortion of lower symmetry was looked for, except any that an order of spins or orbitals brings, so the crystal may be unstable against one.", "The hull is built from a list of measured and predicted phases of these elements, in the same method. Most of those were relaxed by a learned potential and then loosely by DFT, which in a few left the potential's cell as it was.", "In our tests the cohesive energies of 22 transition metals missed by 0.4 eV per atom on average, and a compound carries its elements' errors in proportion.", "The formation energy is relative to hcp Sc (ferromagnetic in r²SCAN, unlike the real metal; the moments lower that metal by about 40 meV per Sc atom), ferromagnetic bcc Fe and diamond Ge.", "Our list of phases has no other structure of this formula, so none was compared.", "r²SCAN puts the magnetic metals Cr, Fe and Co too low in energy beside many of their compounds, so one that has been made can seem unstable, most of all where that element is among its competing phases. In our tests, the formation energies of CoSb, Co₂P, Zr₂Co, HfCo₂, FeGe, FeSi and Cr₃Si lay about 0.1 to 0.2 eV per atom above measured ones, but those of Pt's alloys with Cr or Fe (CrPt₃, FePt, FePt₃ and Fe₃Pt) lay about as far below.", "r²SCAN can give a metal moments that are too large, or that the real one lacks, and can choose the wrong order."], "caution": "Some of these results are doubtful; see the notes after them.", "values": {"formation_energy_eV_per_atom": -0.393, "energy_above_hull_meV_per_atom": 44, "cohesive_energy_eV_per_atom": 4.71, "band_gap_eV": 0.0, "states_at_fermi_level_per_eV_per_atom": 0.18, "unenhanced_sommerfeld_coefficient_mJ_per_K2_per_mol_of_atoms": 0.43, "density_g_per_cm3": 6.11, "volume_Å3_per_atom": 14.95, "magnetic_order": "antiferromagnetic", "kind_of_order_is_decided_in_this_method": true, "net_moment_μB_per_formula_unit": 0.0, "dimensions_of_bonding": 3, "is_polar": false, "nearest_neighbours_Å": {"Fe–Fe": 2.42, "Fe–Ge": 2.54, "Sc–Fe": 2.91}, "neighbours": {"Sc": "9 Fe (3 at 2.91 and 6 at 2.95 Å), 3 Ge at 2.95 Å and 4 Sc (3 at 3.07 and 1 at 3.08 Å)", "Fe": "4 Fe (2 at 2.42 and 2 at 2.60 Å), 2 Ge at 2.54 Å and 6 Sc (2 at 2.91 and 4 at 2.95 Å) [icosahedron]", "Ge": "6 Fe at 2.54 Å and 6 Sc at 2.95 Å [icosahedron]"}, "lowest_mixture_of_other_formulas": [{"formula": "Sc5Ge3", "space_group": "P6_3/mcm", "share_of_atoms": 0.444, "formation_energy_eV_per_atom": -0.919, "structure_is_from": "the Materials Project"}, {"formula": "Fe", "share_of_atoms": 0.287}, {"formula": "Sc6Fe23", "space_group": "Fm-3m", "share_of_atoms": 0.269, "formation_energy_eV_per_atom": -0.105, "structure_is_by_analogy": true}], "energy_above_that_mixture_meV_per_atom": 44}, "structure": {"cell": {"a": 5.028, "c": 8.197}, "sites": [["Sc", "4f", "1/3", "2/3", 0.0618], ["Fe", "6h", 0.8273, 0.6546, 0.25], ["Ge", "2a", 0, 0, 0]], "relaxed_in": "r²SCAN", "before_relaxation": {"source": "a calculated one from the Open Quantum Materials Database", "space_group": "P6_3/mmc", "cell": {"a": 5.008, "c": 8.044}, "sites": [["Sc", "4f", "1/3", "2/3", 0.0638], ["Fe", "6h", 0.8254, 0.6508, 0.25], ["Ge", "2a", 0, 0, 0]]}}, "notes_on_the_results": {"notes": ["The states at the Fermi level are averaged over about 0.1 eV. Its bands overlap so little that this average may be what gives it most of them, so they and the Sommerfeld coefficient are only rough.", "The relaxed crystal is itself among the listed phases, one built by analogy with a form of Sc₂Fe₃Si.", "It has no gap, as the valence and conduction bands overlap, by at least 0.18 eV."]}, "run_times": {"relaxation_and_ground_state": ["The learned potential PET-OMat, first guess at the structure, which DFT may not use (12 atoms): 8 s on 4 vCPUs (Intel Xeon).", "r²SCAN single point, 2 runs (12 atoms, spin-polarised): 18 s (75 k-points) and 20 s (245 k-points, light settings) on 4 vCPUs (AMD EPYC).", "r²SCAN single point (12 atoms, 245 k-points, spin-polarised, light settings): 38 s on 16 vCPUs (AMD EPYC).", "r²SCAN relaxation, 3 runs (12 atoms, 320 k-points, spin-polarised): from 21 s (6 steps) to 30 s (5 steps) on 16 vCPUs (AMD EPYC), summing to 73 s.", "r²SCAN single point, 5 runs (12 atoms, light settings): from 8 s (245 k-points) to 15 s (245 k-points, spin-polarised) on 4 vCPUs (AMD EPYC), summing to 56 s.", "r²SCAN single point, 12 runs (spin-polarised): from 12 s to 32 s (both of those: 24 atoms, 120 k-points, light settings) on 16 vCPUs, summing to 3.5 min.", "r²SCAN single point with band energies, 3 runs (12 atoms, 600 k-points, spin-polarised): from 29 s (bands at 11 k-points) to 72 s (bands at 329 k-points) on 16 vCPUs (AMD EPYC), summing to 2.3 min.", "Together these used 2.2 vCPU-hours."]}}